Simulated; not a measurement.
{"formula": "C16H8F3I3N2", "space_group": "Pc", "property": "Bader charges", "method": {"name": "r²SCAN+rVV10, with Bader's analysis of the density", "program": "our DFT code", "known_error": "In our tests on over 100 crystals, our DFT code's and VASP's mean charges of an element differed by 0.01 e in the median, and by about 0.3 e at most, in perchlorates, where our DFT code's match a calculation with all the electrons."}, "notes": ["Sites are numbered by element in the order of the structure's list, and are given only where an element's atoms differ by 0.05 e or more.", "A Bader charge is not an oxidation state: in a salt it's usually smaller, and in an alloy it also counts how the atoms share the space.", "Our own script averages the atoms' charges, and gives any maximum of the density on a bond between two like atoms of a non-metal or metalloid to those atoms.", "The values leave out spin–orbit coupling.", "The remaining notes are on the crystal's structure and ground state.", "In a crystal of molecules, the gap in r²SCAN+rVV10 was typically 35 to 45% narrower than by G₀W₀ in our tests."], "values": {"mean_charges_e": {"C": 0.21, "H": 0.08, "N": -1.31, "I": 0.26, "F": -0.7}, "charges_of_unlike_sites_e": {"C1": -0.01, "C2": -0.02, "C3": 0.56, "C4": -0.03, "C5": -0.01, "C6": -0.17, "C7": 0.56, "C8": -0.15, "C9": -0.03, "C10": 0.57, "C11": 0.55, "C12": 0.55, "C13": -0.03, "C14": 0.56, "C15": -0.15, "C16": 0.57, "I1": 0.23, "I2": 0.29, "I3": 0.27}, "mean_basin_volumes_Å3": {"C": 10.3, "H": 6.7, "N": 15.6, "I": 42.8, "F": 15.9}}, "structure": {"cell": {"a": 4.036, "b": 8.908, "c": 23.957, "beta": 96.66}, "sites": [["C", "2a", 0, 0.0492, 0], ["C", "2a", -0.0035, 0.0733, 0.9423], ["C", "2a", 0.028, 0.3863, 0.269], ["C", "2a", 0.0742, 0.2285, 0.4977], ["C", "2a", 0.1254, 0.0923, 0.5261], ["C", "2a", 0.1701, 0.0834, 0.2665], ["C", "2a", 0.193, 0.3597, 0.524], ["C", "2a", 0.2341, 0.3257, 0.3138], ["C", "2a", 0.2988, 0.0958, 0.5801], ["C", "2a", 0.3007, 0.1734, 0.3112], ["C", "2a", 0.4134, 0.2322, 0.6024], ["C", "2a", 0.7547, 0.2934, 0.005], ["C", "2a", 0.8782, 0.1638, 0.0318], ["C", "2a", 0.8726, 0.2075, 0.9194], ["C", "2a", 0.8916, 0.3034, 0.223], ["C", "2a", 0.9674, 0.1516, 0.2228], ["H", "2a", 0.095, -0.0099, 0.9157], ["H", "2a", 0.1516, 0.4665, 0.5025], ["H", "2a", 0.3496, -0.0063, 0.6041], ["H", "2a", 0.5541, 0.2373, 0.6439], ["H", "2a", 0.6554, 0.3832, 0.0288], ["H", "2a", 0.8726, 0.1519, 0.0767], ["H", "2a", 0.8701, 0.2297, 0.8747], ["H", "2a", 0.9372, 0.234, 0.456], ["N", "2a", 0.3605, 0.3629, 0.5754], ["N", "2a", 0.7516, 0.3159, 0.9498], ["I", "2a", 0.2796, 0.1443, 0.7654], ["I", "2a", 0.4551, 0.4657, 0.3785], ["I", "2a", 0.6249, 0.4164, 0.1551], ["F", "2a", 0.5023, 0.1104, 0.3532], ["F", "2a", 0.8455, 0.068, 0.1786], ["F", "2a", 0.9634, 0.4664, 0.7696]], "relaxed_in": "r²SCAN+rVV10", "starting_structure": "a measured one from the Crystallography Open Database"}, "ground_state": {"method": "r²SCAN+rVV10", "program": "our DFT code", "energy_above_hull_meV_per_atom": 365, "magnetic_order": "none"}, "run_times": {"this_property": ["Our DFT code, r²SCAN+rVV10 single point with Bader charges (64 atoms, 54 k-points): 90 s on 16 vCPUs (Intel Xeon)."]}}